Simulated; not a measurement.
{"subject": "A step of wet etching: the Ge–O bond of Ge(OH)₃–OSiH₃, attacked in water by water, with 4 further water molecules", "context": "The cluster is a free molecule that stands for one site of SiGe's oxide, with no lattice to hold it. The etchant is met in rinses and every aqueous bath. Clusters and etchants are crossed systematically, so this needn't be a workable etch, and one step's rate isn't a film's etch rate.", "cluster_smiles": "[OH][Ge:1]([OH])([OH])[O:2][SiH3]", "etchant_smiles": "[OH2:3]", "numbered_atoms": "1 is the centre, 2 leaves it, and 3 or an atom like it attacks. Protons on N, O, S and halogens are free to move, so the names are of the starting forms.", "total_charge": 0, "method": {"search": "A learned potential (OrbMol-v2), with a correction for the solvent that we fitted to DFT, searched at random for the complexes, intermediates and saddles, with protons passing directly or by way of the other molecules. It kept only paths on which the named etchant breaks the named bond, though a water may bind the centre too, and which leave the cluster's other bonds whole. So an attack by another of the molecules, on another bond or on a capping group may be faster. Most of that search ran on a quicker network that we taught to copy the potential, which then refined the lowest. All structures are closed shells, so no path by way of radicals, or of the solid's own electrons and holes, was searched.", "structures_and_vibrations": "B3LYP-D4 in PySCF, in a C-PCM continuum of water with SMD's radii (but at least 2 Å for metals), then converged the lowest candidates, followed each saddle downhill to both its ends by relaxations in short steps, and gave the vibrations, by differences of its forces. Its basis is def2-SVP on H to F, and def2-TZVP on heavier atoms without the main groups' f functions, with diffuse functions on N, chalcogens and halogens. Every structure, vibration and energy here is from DFT or beyond. ", "energies": "Final energies are single points by PySCF, in the def2-TZVPD basis with density fitting, in SMD's continuum of water at 25 °C, with SMD18's radii for Br and I and at least 2 Å for each metal. Elements past Kr have def2's scalar-relativistic core potentials, and there is no other relativity, no spin–orbit coupling and no counterpoise correction. The second continuum is C-PCM, with 1.2 times the van der Waals radii (1.32 Å for H, and at least 2.4 Å for metals) and no surface tensions. The values in a vacuum are on the same structures. There most ions with two or more negative charges don't bind their last electrons, which only the basis holds in. CCSD(T) is a composite estimate of its basis limit in a vacuum, with ωB97M-V's solvation energy added: Hartree–Fock in quadruple zeta, MP2's correlation extrapolated from triple and quadruple zeta (both by PySCF), and Psi4's DLPNO-CCSD(T) less its local MP2 in triple zeta, with its normal cut-offs, but for a tight one on pairs and looser ones on triples. The bases are jun-cc-pV(n+d)Z for H, B to F and Al to Cl, cc-pwCVnZ for the d block, and aug-cc-pwCVnZ less its highest diffuse shell for the heavier p block, with core potentials from Cu on. The d block's outer cores and the heavier p block's d shells are correlated, and other cores are frozen. On 14 small reactions of ours, the local approximation was 0.014 eV (0.6% of their mean size) from canonical CCSD(T) on average, and at most 0.04 eV (3%), and bound every complex a little too weakly.", "charges_and_bond_orders": "Charges, Wiberg's bond orders (both in intrinsic atomic orbitals) and frontier levels are ωB97M-V's in SMD. Atoms are numbered by their lines in that point's own structure, and angles are in degrees.", "free_energies": "A free energy adds to each method's energy the zero-point and thermal terms of a rigid rotor and harmonic oscillator, with Grimme's free-rotor entropy for soft modes, at 1 mol/L. Each state is the lowest arrangement that was found for it, with no symmetry number or entropy of conformers, so values are for one bond. Changes of conformer and of hydrogen bonds, the moves of protons away from an intermediate's centre or within the reactants' and products' complexes, and a metal's uptake of water are all taken to be fast.", "barriers_and_rates": "The barrier is the largest rise in free energy along the path, from the separate reactants, their complex, or any intermediate that is reached before that rise's top. B3LYP-D4, with estimated thermal terms, judges which minima off the path are so reached. But where such a minimum seemed deep enough to raise the barrier, and its way in lay within about 30 kJ/mol of that top, ωB97M-V at 25 °C settles it for all methods. Every method's barrier is along the path that is lowest by ωB97M-V, which needn't be its own lowest. Rates are Eyring's, with no tunnelling or recrossing. The continuum is that of pure water at 25 °C at every temperature, which is a rough stand-in for a hot or concentrated bath, and its own entropy is counted in the energy. Bringing molecules together costs a gas's entropy here, so a barrier from the separate reactants probably grows too fast with temperature, by roughly 15 kJ/mol in 100 K, and these rates give no reliable activation energy."}, "known_errors": "These calculations missed their check against measurements, in every method. On 31 measured rates of molecules in water, ωB97M-V's barriers are 13 kJ/mol (17%) off on average, which is over a hundredfold in rate. It orders 49 of 53 clearly different pairs of molecules' rates rightly, but its differences are about as far off as the measured ones are large. Against 19 etch rates of Si, Ge and their compounds, each taken as one site's barrier, it's 27 kJ/mol (30%) off, and orders only 16 of 21 clear pairs rightly, so it doesn't predict selectivities. Its 22 activation energies are 30 kJ/mol (51%) too low on average. No molecule tested an oxidation, fluoride's attack on Si, or any bond of Si or Ge but Si–O, and nothing tested HfO₂, ZrO₂, a low-k film or any III–V compound but AlN. In our own tests, three new searches in place of the one, with an earlier and less thorough way of following them up, moved 102 barriers by 4 kJ/mol (6%) on average, 13 of them by over 10, and by at most 26. Converging and vibrating the structures again in a triple-zeta basis on every atom moved 21 smaller cases' barriers by 1.2 kJ/mol (1.4%) on average, and by at most 4. The forces leave out the grid's response. Adding it, on a finer grid, moved 34 structures' free energies by 0.3 kJ/mol on average (0.4% of a typical barrier), and by at most 3.", "separate_reactants": {"about": "The zero of every level is the cluster alone at 1 mol/L, and the etchant together with its waters at 11.1 mol/L, which is pure water's 55.3 shared among such clusters, each in the continuum.", "cluster": {"centre": "Ge2", "centre's_charge": 1.8, "centre's_neighbours": [{"atoms": "Ge2–O5", "group": "O(Si), which leaves", "length_ang": 1.762, "bond_order": 0.74, "charge": -0.98, "hydrogen_bonds_accepted": 0}, {"atoms": "Ge2–O1", "group": "OH", "length_ang": 1.772, "bond_order": 0.78, "charge": -0.86, "hydrogen_bonds_accepted": 0, "angle_from_the_leaving_atom": 102}, {"atoms": "Ge2–O3", "group": "OH", "length_ang": 1.771, "bond_order": 0.78, "charge": -0.87, "hydrogen_bonds_accepted": 0, "angle_from_the_leaving_atom": 113}, {"atoms": "Ge2–O4", "group": "OH", "length_ang": 1.771, "bond_order": 0.78, "charge": -0.87, "hydrogen_bonds_accepted": 0, "angle_from_the_leaving_atom": 112}], "highest_filled_eV": -11.138, "lowest_empty_eV": 0.47, "imaginary_modes_counted_as_real_per_cm": ["2i"]}, "etchant_with_its_waters": {"molecules": "5 H₂O", "highest_filled_eV": -11.423, "imaginary_modes_counted_as_real_per_cm": ["6i"]}}, "mechanism": "associative: the centre takes a new group, and the bond breaks afterwards", "lowest_path_found": [{"point": "the reactants' complex", "molecules": "GeSiH₆O₄ + 5 H₂O", "free_energy_at_25_C_kJ_per_mol": {"ωB97M-V": 16.3, "PBE0-D3(BJ)": 12.6, "r²SCAN-D4": 8.1, "LC-ωPBE-D3(BJ)": 21.3, "ωB97M-V in C-PCM": 14.9}, "energy_without_thermal_terms_by_ωB97M-V_kJ_per_mol": -55.1, "centre": "Ge2", "centre's_charge": 1.77, "centre's_neighbours": [{"atoms": "Ge2–O5", "group": "O(Si), which leaves", "length_ang": 1.767, "bond_order": 0.74, "charge": -0.98, "hydrogen_bonds_accepted": 0}, {"atoms": "Ge2–O1", "group": "OH", "length_ang": 1.769, "bond_order": 0.79, "charge": -0.9, "hydrogen_bonds_accepted": 0, "angle_from_the_leaving_atom": 106}, {"atoms": "Ge2–O3", "group": "OH", "length_ang": 1.766, "bond_order": 0.8, "charge": -0.89, "hydrogen_bonds_accepted": 0, "angle_from_the_leaving_atom": 105}, {"atoms": "Ge2–O4", "group": "OH", "length_ang": 1.779, "bond_order": 0.76, "charge": -0.86, "hydrogen_bonds_accepted": 1, "angle_from_the_leaving_atom": 110}], "imaginary_modes_counted_as_real_per_cm": ["23i"]}, {"point": "saddle 1", "what": "Between the two ends of its descents, Ge2–O8 forms.", "unstable_mode_per_cm": "51i", "that_mode_mostly_changes": ["Ge2–O8"], "free_energy_at_25_C_kJ_per_mol": {"ωB97M-V": 29.9, "PBE0-D3(BJ)": 34.0, "r²SCAN-D4": 26.0, "LC-ωPBE-D3(BJ)": 37.8, "ωB97M-V in C-PCM": 27.0}, "energy_without_thermal_terms_by_ωB97M-V_kJ_per_mol": -36.3, "note": "By ωB97M-V, with the thermal terms, it lies under a neighbouring minimum, and so is no barrier from that side.", "centre": "Ge2", "centre's_charge": 1.76, "centre's_neighbours": [{"atoms": "Ge2–O5", "group": "O(Si), which leaves", "length_ang": 1.784, "bond_order": 0.71, "charge": -0.99, "hydrogen_bonds_accepted": 0}, {"atoms": "Ge2–O1", "group": "OH", "length_ang": 1.78, "bond_order": 0.76, "charge": -0.87, "hydrogen_bonds_accepted": 0, "angle_from_the_leaving_atom": 104}, {"atoms": "Ge2–O3", "group": "OH", "length_ang": 1.775, "bond_order": 0.78, "charge": -0.87, "hydrogen_bonds_accepted": 0, "angle_from_the_leaving_atom": 102}, {"atoms": "Ge2–O4", "group": "OH", "length_ang": 1.776, "bond_order": 0.76, "charge": -0.85, "hydrogen_bonds_accepted": 1, "angle_from_the_leaving_atom": 103}, {"atoms": "Ge2–O8", "group": "OH₂", "length_ang": 2.71, "bond_order": 0.11, "charge": -0.79, "hydrogen_bonds_accepted": 0, "angle_from_the_leaving_atom": 175}]}, {"point": "intermediate 1", "what": "an adduct", "molecules": "GeSiH₈O₅ + 4 H₂O", "free_energy_at_25_C_kJ_per_mol": {"ωB97M-V": 30.6, "PBE0-D3(BJ)": 34.5, "r²SCAN-D4": 22.7, "LC-ωPBE-D3(BJ)": 38.9, "ωB97M-V in C-PCM": 37.3}, "energy_without_thermal_terms_by_ωB97M-V_kJ_per_mol": -47.3, "centre": "Ge2", "centre's_charge": 1.73, "centre's_neighbours": [{"atoms": "Ge2–O5", "group": "O(Si), which leaves", "length_ang": 1.822, "bond_order": 0.64, "charge": -1.0, "hydrogen_bonds_accepted": 0}, {"atoms": "Ge2–O1", "group": "OH", "length_ang": 1.789, "bond_order": 0.76, "charge": -0.87, "hydrogen_bonds_accepted": 0, "angle_from_the_leaving_atom": 94}, {"atoms": "Ge2–O3", "group": "OH", "length_ang": 1.786, "bond_order": 0.75, "charge": -0.85, "hydrogen_bonds_accepted": 1, "angle_from_the_leaving_atom": 96}, {"atoms": "Ge2–O4", "group": "OH₂", "length_ang": 2.189, "bond_order": 0.29, "charge": -0.71, "hydrogen_bonds_accepted": 0, "angle_from_the_leaving_atom": 176}, {"atoms": "Ge2–O11", "group": "OH", "length_ang": 1.803, "bond_order": 0.71, "charge": -0.85, "hydrogen_bonds_accepted": 1, "angle_from_the_leaving_atom": 96}]}, {"point": "saddle 2", "what": "Between the two ends of its descents, H18 moves from O10 to O7 and H24 moves from O4 to O10.", "unstable_mode_per_cm": "494i", "that_mode_mostly_changes": ["O7–H18", "O10–H18"], "free_energy_at_25_C_kJ_per_mol": {"ωB97M-V": 52.8, "PBE0-D3(BJ)": 47.6, "r²SCAN-D4": 29.7, "LC-ωPBE-D3(BJ)": 55.1, "ωB97M-V in C-PCM": 60.4}, "energy_without_thermal_terms_by_ωB97M-V_kJ_per_mol": -21.0, "note": "By ωB97M-V, with the thermal terms, it lies under a neighbouring minimum, and so is no barrier from that side.", "centre": "Ge2", "centre's_charge": 1.72, "centre's_neighbours": [{"atoms": "Ge2–O5", "group": "O(Si), which leaves", "length_ang": 1.888, "bond_order": 0.55, "charge": -0.99, "hydrogen_bonds_accepted": 1}, {"atoms": "Ge2–O1", "group": "OH", "length_ang": 1.809, "bond_order": 0.72, "charge": -0.87, "hydrogen_bonds_accepted": 0, "angle_from_the_leaving_atom": 90}, {"atoms": "Ge2–O3", "group": "OH", "length_ang": 1.826, "bond_order": 0.67, "charge": -0.85, "hydrogen_bonds_accepted": 1, "angle_from_the_leaving_atom": 90}, {"atoms": "Ge2–O4", "group": "OH", "length_ang": 1.922, "bond_order": 0.54, "charge": -0.84, "hydrogen_bonds_accepted": 1, "angle_from_the_leaving_atom": 177}, {"atoms": "Ge2–O11", "group": "OH", "length_ang": 1.819, "bond_order": 0.68, "charge": -0.85, "hydrogen_bonds_accepted": 1, "angle_from_the_leaving_atom": 89}], "other_changing_bonds": [{"atoms": "O4–H24", "length_ang": 1.471, "bond_order": 0.23}, {"atoms": "O7–H18", "length_ang": 1.268, "bond_order": 0.37}, {"atoms": "O10–H18", "length_ang": 1.161, "bond_order": 0.47}, {"atoms": "O10–H24", "length_ang": 1.05, "bond_order": 0.61}]}, {"point": "intermediate 2", "what": "an adduct", "molecules": "GeSiH₇O₅⁻ + H₃O⁺ + 3 H₂O", "free_energy_at_25_C_kJ_per_mol": {"ωB97M-V": 52.9, "PBE0-D3(BJ)": 49.0, "r²SCAN-D4": 32.6, "LC-ωPBE-D3(BJ)": 56.7, "ωB97M-V in C-PCM": 59.4}, "energy_without_thermal_terms_by_ωB97M-V_kJ_per_mol": -27.2, "centre": "Ge2", "centre's_charge": 1.71, "centre's_neighbours": [{"atoms": "Ge2–O5", "group": "O(Si), which leaves", "length_ang": 1.893, "bond_order": 0.54, "charge": -0.99, "hydrogen_bonds_accepted": 1}, {"atoms": "Ge2–O1", "group": "OH", "length_ang": 1.811, "bond_order": 0.72, "charge": -0.87, "hydrogen_bonds_accepted": 0, "angle_from_the_leaving_atom": 89}, {"atoms": "Ge2–O3", "group": "OH", "length_ang": 1.839, "bond_order": 0.64, "charge": -0.83, "hydrogen_bonds_accepted": 1, "angle_from_the_leaving_atom": 89}, {"atoms": "Ge2–O4", "group": "OH", "length_ang": 1.896, "bond_order": 0.58, "charge": -0.87, "hydrogen_bonds_accepted": 1, "angle_from_the_leaving_atom": 177}, {"atoms": "Ge2–O11", "group": "OH", "length_ang": 1.822, "bond_order": 0.68, "charge": -0.85, "hydrogen_bonds_accepted": 1, "angle_from_the_leaving_atom": 89}]}, {"point": "saddle 3", "what": "Between the two ends of its descents, H21 moves from O8 to O5.", "unstable_mode_per_cm": "523i", "that_mode_mostly_changes": ["O8–H21", "O5–H21"], "free_energy_at_25_C_kJ_per_mol": {"ωB97M-V": 50.0, "PBE0-D3(BJ)": 48.4, "r²SCAN-D4": 33.6, "LC-ωPBE-D3(BJ)": 54.4, "ωB97M-V in C-PCM": 53.3}, "energy_without_thermal_terms_by_ωB97M-V_kJ_per_mol": -20.1, "note": "By ωB97M-V, with the thermal terms, it lies under a neighbouring minimum, and so is no barrier from that side.", "centre": "Ge2", "centre's_charge": 1.73, "centre's_neighbours": [{"atoms": "Ge2–O5", "group": "OH(Si), which leaves", "length_ang": 2.019, "bond_order": 0.4, "charge": -0.89, "hydrogen_bonds_accepted": 0}, {"atoms": "Ge2–O1", "group": "OH", "length_ang": 1.804, "bond_order": 0.72, "charge": -0.87, "hydrogen_bonds_accepted": 0, "angle_from_the_leaving_atom": 84}, {"atoms": "Ge2–O3", "group": "OH", "length_ang": 1.813, "bond_order": 0.69, "charge": -0.84, "hydrogen_bonds_accepted": 1, "angle_from_the_leaving_atom": 87}, {"atoms": "Ge2–O4", "group": "OH", "length_ang": 1.849, "bond_order": 0.65, "charge": -0.92, "hydrogen_bonds_accepted": 0, "angle_from_the_leaving_atom": 177}, {"atoms": "Ge2–O11", "group": "OH", "length_ang": 1.813, "bond_order": 0.69, "charge": -0.85, "hydrogen_bonds_accepted": 1, "angle_from_the_leaving_atom": 86}], "other_changing_bonds": [{"atoms": "O5–H21", "length_ang": 1.183, "bond_order": 0.44}, {"atoms": "O8–H21", "length_ang": 1.235, "bond_order": 0.4}]}, {"point": "intermediate 3", "what": "an adduct", "molecules": "GeSiH₈O₅ + 4 H₂O", "free_energy_at_25_C_kJ_per_mol": {"ωB97M-V": 45.2, "PBE0-D3(BJ)": 47.3, "r²SCAN-D4": 35.7, "LC-ωPBE-D3(BJ)": 51.2, "ωB97M-V in C-PCM": 47.3}, "energy_without_thermal_terms_by_ωB97M-V_kJ_per_mol": -28.6, "centre": "Ge2", "centre's_charge": 1.74, "centre's_neighbours": [{"atoms": "Ge2–O5", "group": "OH(Si), which leaves", "length_ang": 2.106, "bond_order": 0.33, "charge": -0.84, "hydrogen_bonds_accepted": 0}, {"atoms": "Ge2–O1", "group": "OH", "length_ang": 1.794, "bond_order": 0.74, "charge": -0.86, "hydrogen_bonds_accepted": 0, "angle_from_the_leaving_atom": 81}, {"atoms": "Ge2–O3", "group": "OH", "length_ang": 1.799, "bond_order": 0.72, "charge": -0.84, "hydrogen_bonds_accepted": 1, "angle_from_the_leaving_atom": 86}, {"atoms": "Ge2–O4", "group": "OH", "length_ang": 1.843, "bond_order": 0.65, "charge": -0.86, "hydrogen_bonds_accepted": 1, "angle_from_the_leaving_atom": 177}, {"atoms": "Ge2–O11", "group": "OH", "length_ang": 1.802, "bond_order": 0.71, "charge": -0.84, "hydrogen_bonds_accepted": 1, "angle_from_the_leaving_atom": 84}]}, {"point": "saddle 4", "what": "Between the two ends of its descents, Ge2–O5 breaks.", "unstable_mode_per_cm": "69i", "that_mode_mostly_changes": ["Ge2–O5"], "free_energy_at_25_C_kJ_per_mol": {"ωB97M-V": 38.3, "PBE0-D3(BJ)": 40.8, "r²SCAN-D4": 32.3, "LC-ωPBE-D3(BJ)": 43.8, "ωB97M-V in C-PCM": 38.6}, "energy_without_thermal_terms_by_ωB97M-V_kJ_per_mol": -25.0, "note": "By ωB97M-V, with the thermal terms, it lies under a neighbouring minimum, and so is no barrier from that side.", "centre": "Ge2", "centre's_charge": 1.75, "centre's_neighbours": [{"atoms": "Ge2–O5", "group": "OH(Si), which leaves", "length_ang": 2.418, "bond_order": 0.17, "charge": -0.88, "hydrogen_bonds_accepted": 0}, {"atoms": "Ge2–O1", "group": "OH", "length_ang": 1.785, "bond_order": 0.75, "charge": -0.85, "hydrogen_bonds_accepted": 0, "angle_from_the_leaving_atom": 78}, {"atoms": "Ge2–O3", "group": "OH", "length_ang": 1.79, "bond_order": 0.73, "charge": -0.84, "hydrogen_bonds_accepted": 1, "angle_from_the_leaving_atom": 80}, {"atoms": "Ge2–O4", "group": "OH", "length_ang": 1.808, "bond_order": 0.7, "charge": -0.85, "hydrogen_bonds_accepted": 1, "angle_from_the_leaving_atom": 176}, {"atoms": "Ge2–O11", "group": "OH", "length_ang": 1.777, "bond_order": 0.77, "charge": -0.86, "hydrogen_bonds_accepted": 0, "angle_from_the_leaving_atom": 81}]}, {"point": "the products' complex", "molecules": "GeH₄O₄ + SiH₄O + 4 H₂O", "free_energy_at_25_C_kJ_per_mol": {"ωB97M-V": 25.6, "PBE0-D3(BJ)": 20.3, "r²SCAN-D4": 16.8, "LC-ωPBE-D3(BJ)": 27.8, "ωB97M-V in C-PCM": 31.3}, "energy_without_thermal_terms_by_ωB97M-V_kJ_per_mol": -41.0, "centre": "Ge2", "centre's_charge": 1.77, "centre's_neighbours": [{"atoms": "Ge2–O5", "group": "OH(Si), which leaves", "length_ang": 3.6, "bond_order": 0, "charge": -0.9, "hydrogen_bonds_accepted": 1}, {"atoms": "Ge2–O1", "group": "OH", "length_ang": 1.785, "bond_order": 0.75, "charge": -0.84, "hydrogen_bonds_accepted": 1}, {"atoms": "Ge2–O3", "group": "OH", "length_ang": 1.763, "bond_order": 0.81, "charge": -0.89, "hydrogen_bonds_accepted": 0}, {"atoms": "Ge2–O4", "group": "OH", "length_ang": 1.765, "bond_order": 0.8, "charge": -0.89, "hydrogen_bonds_accepted": 0}, {"atoms": "Ge2–O11", "group": "OH", "length_ang": 1.785, "bond_order": 0.74, "charge": -0.86, "hydrogen_bonds_accepted": 1}]}], "barrier": {"at_25_C_kJ_per_mol": {"ωB97M-V": 52.9, "PBE0-D3(BJ)": 49.0, "r²SCAN-D4": 35.7, "LC-ωPBE-D3(BJ)": 56.7, "ωB97M-V in C-PCM": 60.4}, "range_over_the_methods_kJ_per_mol": 24.7, "that_range_as_percent_of_ωB97M-V's_barrier": 47, "by_ωB97M-V_it_runs": "from the separate reactants to intermediate 2", "its_parts_by_ωB97M-V_kJ_per_mol": {"energy_in_a_vacuum": -39.0, "the_continuum": 11.9, "zero_point_energy": 17.5, "thermal_enthalpy": -8.5, "minus_T_times_entropy": 71.0}, "the_same_rise_by_the_structures'_B3LYP-D4_kJ_per_mol": 49.0}, "rates": [{"celsius": 25, "barrier_by_ωB97M-V_kJ_per_mol": 52.9, "log10_of_the_rate_per_second_in_pure_water": {"ωB97M-V": 3.5, "PBE0-D3(BJ)": 4.2, "r²SCAN-D4": 6.5, "LC-ωPBE-D3(BJ)": 2.9, "ωB97M-V in C-PCM": 2.2}}, {"celsius": 80, "barrier_by_ωB97M-V_kJ_per_mol": 66.2, "log10_of_the_rate_per_second_in_pure_water": {"ωB97M-V": 3.1, "PBE0-D3(BJ)": 3.7, "r²SCAN-D4": 5.9, "LC-ωPBE-D3(BJ)": 2.6, "ωB97M-V in C-PCM": 1.9}}, {"celsius": 160, "barrier_by_ωB97M-V_kJ_per_mol": 85.8, "log10_of_the_rate_per_second_in_pure_water": {"ωB97M-V": 2.6, "PBE0-D3(BJ)": 3.2, "r²SCAN-D4": 5.2, "LC-ωPBE-D3(BJ)": 2.3, "ωB97M-V in C-PCM": 1.7}}], "net_reaction": {"about": "That bond's reaction with the neutral reagent, between separate molecules in the continuum with no explicit water, each at 1 mol/L but for water, which is pure. Against eight measured equilibria, ωB97M-V's net reactions are 28 kJ/mol (109%) too favourable for the four in which HF replaces a borate's OH, and 6 (47%) off on average for the rest.", "smiles": "O + [OH][Ge]([OH])([OH])[O][SiH3] >> O[SiH3] + [OH][Ge]([OH])([OH])[OH]", "free_energy_at_25_C_kJ_per_mol": {"ωB97M-V": 0.3, "PBE0-D3(BJ)": 0.3, "r²SCAN-D4": -0.8, "LC-ωPBE-D3(BJ)": 1.9, "CCSD(T)": 1.5, "ωB97M-V in C-PCM": 1.9}, "energy_without_thermal_terms_by_ωB97M-V_kJ_per_mol": 11.6}, "other_saddles_or_held_points": {"about": "These are the structures' own B3LYP-D4 energies, with no thermal terms, above the reactants' complex. None is on the paths above.", "list": [{"between": ["the products' complex", "intermediate 2"], "is_a_saddle": true, "energy_kJ_per_mol": 44.9, "changing_bonds_ang": ["Ge–O 2.05", "O–H 1.20", "O–H 1.22"]}, {"between": ["intermediate 3", "intermediate 1"], "is_a_saddle": true, "energy_kJ_per_mol": 61.9, "changing_bonds_ang": ["O–H 1.55", "O–H 1.56", "O–H 1.02", "O–H 1.21", "O–H 1.21", "O–H 1.02"]}, {"between": ["the reactants' complex", "intermediate 2"], "is_a_saddle": true, "energy_kJ_per_mol": 63.1, "changing_bonds_ang": ["Ge–O 1.94", "O–H 1.42", "O–H 1.07", "O–H 1.19", "O–H 1.24"]}, {"between": ["the products' complex", "intermediate 1"], "is_a_saddle": true, "energy_kJ_per_mol": 63.8, "changing_bonds_ang": ["Ge–O 1.95", "O–H 1.56", "O–H 1.56", "O–H 1.02", "O–H 1.19", "O–H 1.23", "O–H 1.02"]}]}, "starts_in_the_search": 10951, "series": ["Ge–OSiH₃, with OH or F on the centre, in which what changes is the number of F groups on the centre", "Ge(OH)₃–OSiH₃ with each etchant"], "structures_ang": {"the separate cluster": ["O 1.865 -1.162 -1.121", "Ge 0.266 -0.451 -0.840", "O -0.191 0.815 -1.991", "O -1.086 -1.580 -1.021", "O 0.420 0.152 0.808", "Si -0.483 0.978 1.921", "H 1.944 -1.561 -2.004", "H 0.478 1.516 -2.065", "H -0.996 -2.368 -0.460", "H -0.630 2.396 1.510", "H 0.240 0.899 3.210", "H -1.827 0.366 2.054"], "the reactants' complex": ["O 1.129 -1.090 -1.021", "Ge -0.622 -0.852 -1.097", "O -1.575 -1.990 -0.139", "O -1.092 0.799 -0.632", "O -1.096 -1.157 -2.772", "Si -0.353 -1.277 -4.241", "O 1.349 1.864 1.930", "O 0.964 2.531 -0.714", "O -1.293 1.142 2.083", "O 1.826 -0.871 1.575", "O -0.783 -1.512 2.435", "H 1.458 -1.006 -0.081", "H -1.355 -1.906 0.824", "H -0.341 1.446 -0.759", "H 0.491 -2.496 -4.301", "H 0.497 -0.087 -4.497", "H -1.421 -1.359 -5.264", "H 1.716 2.435 2.622", "H 0.395 1.739 2.150", "H 1.237 2.376 0.223", "H 1.697 2.192 -1.250", "H -1.368 1.060 1.100", "H -2.051 1.671 2.373", "H 0.996 -1.210 1.974", "H 1.792 0.096 1.754", "H -1.123 -1.968 3.220", "H -1.075 -0.572 2.507"], "saddle 1": ["O 1.358 -0.659 1.930", "Ge 0.011 0.483 1.706", "O -1.434 0.165 2.686", "O -0.257 0.930 0.008", "O 0.615 1.997 2.432", "Si 0.812 3.553 1.928", "O -0.821 -0.907 -3.445", "O -0.995 -1.871 0.818", "O 1.118 -2.851 -0.699", "O 1.347 -0.345 -1.832", "O -2.277 -0.403 -1.206", "H 2.079 -0.230 2.421", "H -1.780 -0.714 2.454", "H -1.065 0.516 -0.400", "H 1.347 4.322 3.077", "H -0.481 4.143 1.499", "H 1.771 3.628 0.797", "H -0.792 -1.848 -3.679", "H -1.873 -0.606 -2.089", "H -1.600 -1.556 0.117", "H -0.244 -2.282 0.327", "H 1.340 -1.985 -1.115", "H 1.880 -3.062 -0.139", "H 0.901 0.214 -1.151", "H 2.158 0.123 -2.083", "H 0.033 -0.732 -2.982", "H -3.150 -0.020 -1.381"], "intermediate 1": ["O -1.268 2.264 1.827", "Ge -0.469 0.808 1.164", "O -1.134 0.011 -0.290", "O 0.554 2.223 -0.156", "O -1.236 -0.332 2.360", "Si -2.349 -1.528 2.269", "O 2.457 -1.140 -0.318", "O 0.060 -2.414 -0.904", "O -0.522 0.900 -2.801", "O 2.098 0.969 -1.927", "O 1.238 0.469 1.636", "H -0.913 3.087 1.457", "H -0.921 0.428 -1.165", "H -0.064 2.713 -0.724", "H -2.664 -1.961 3.655", "H -1.837 -2.703 1.516", "H -3.605 -1.071 1.619", "H 1.682 -1.707 -0.546", "H 2.346 0.144 -1.422", "H -0.220 -3.082 -0.260", "H -0.442 -1.601 -0.654", "H 0.456 0.885 -2.704", "H -0.727 0.192 -3.430", "H 1.204 1.800 -0.790", "H 2.921 1.354 -2.264", "H 1.229 -0.108 2.417", "H 2.125 -0.603 0.436"], "saddle 2": ["O -1.665 1.974 1.332", "Ge -0.514 0.918 0.419", "O -0.874 0.471 -1.315", "O 0.516 2.420 -0.196", "O -1.452 -0.610 1.011", "Si -2.474 -0.804 2.278", "O 1.498 -0.313 -2.352", "O -0.696 -2.929 -0.215", "O 1.881 -1.921 -0.263", "O 2.473 1.788 -1.647", "O 0.992 0.278 1.213", "H -1.381 2.901 1.302", "H 0.557 -0.077 -2.121", "H -0.025 3.053 -0.693", "H -3.796 -0.167 2.042", "H -1.912 -0.262 3.543", "H -2.695 -2.264 2.454", "H 2.087 0.757 -2.012", "H 1.733 -0.988 -1.646", "H -1.108 -2.948 -1.092", "H -1.015 -2.088 0.200", "H 1.032 -2.422 -0.298", "H 1.708 0.930 1.144", "H 1.698 2.107 -1.015", "H 3.261 1.654 -1.095", "H 1.666 -1.181 0.352", "H -1.495 -0.275 -1.328"], "intermediate 2": ["O -1.690 1.954 1.349", "Ge -0.502 0.929 0.444", "O -0.846 0.466 -1.303", "O 0.513 2.416 -0.150", "O -1.443 -0.614 1.009", "Si -2.500 -0.813 2.246", "O 1.413 -0.306 -2.319", "O -0.646 -2.936 -0.168", "O 1.846 -1.842 -0.348", "O 2.599 1.864 -1.696", "O 0.998 0.269 1.240", "H -1.422 2.886 1.328", "H 0.477 -0.009 -2.040", "H -0.031 3.043 -0.650", "H -3.818 -0.181 1.975", "H -1.977 -0.275 3.529", "H -2.720 -2.274 2.411", "H 1.992 0.528 -2.131", "H 1.662 -0.994 -1.573", "H -1.096 -3.008 -1.023", "H -0.983 -2.093 0.232", "H 1.014 -2.381 -0.335", "H 1.712 0.923 1.179", "H 1.866 2.134 -1.065", "H 3.388 1.740 -1.145", "H 1.659 -1.143 0.325", "H -1.464 -0.283 -1.320"], "saddle 3": ["O -1.039 2.401 1.703", "Ge 0.112 1.529 0.623", "O -0.425 1.112 -1.058", "O 1.100 2.990 0.070", "O -0.885 -0.115 1.242", "Si -1.977 -0.226 2.495", "O 1.281 -0.377 -2.579", "O -0.177 -2.172 0.186", "O 2.351 -1.443 -0.206", "O -0.804 -2.191 -2.420", "O 1.582 0.739 1.331", "H -0.800 3.340 1.762", "H 1.658 0.070 -3.351", "H 0.574 3.588 -0.482", "H -3.233 0.494 2.186", "H -1.397 0.277 3.761", "H -2.276 -1.673 2.640", "H 0.750 0.303 -2.095", "H 2.178 -1.101 -1.110", "H -0.528 -2.204 -0.749", "H -0.556 -1.123 0.717", "H 0.810 -2.038 0.070", "H 2.328 1.357 1.268", "H -0.084 -1.562 -2.664", "H -1.626 -1.744 -2.674", "H 2.194 -0.659 0.371", "H -1.114 0.428 -1.038"], "intermediate 3": ["O -1.719 1.781 1.354", "Ge -0.450 1.009 0.348", "O -0.892 0.476 -1.313", "O 0.471 2.514 -0.188", "O -1.433 -0.728 1.019", "Si -2.527 -0.859 2.290", "O 1.488 -0.245 -2.663", "O -0.544 -2.869 -0.032", "O 1.902 -1.853 -0.436", "O 2.745 2.022 -1.630", "O 0.987 0.278 1.151", "H -1.548 2.731 1.453", "H 0.599 -0.021 -2.314", "H -0.083 3.124 -0.698", "H -3.809 -0.218 1.932", "H -1.957 -0.260 3.514", "H -2.730 -2.314 2.486", "H 2.035 0.526 -2.382", "H 1.842 -1.380 -1.301", "H -0.985 -3.055 -0.876", "H -1.093 -1.606 0.591", "H 0.388 -2.597 -0.268", "H 1.726 0.909 1.124", "H 1.954 2.235 -1.073", "H 3.450 1.817 -0.997", "H 1.692 -1.143 0.211", "H -1.507 -0.274 -1.301"], "saddle 4": ["O -1.649 1.937 1.395", "Ge -0.366 1.302 0.328", "O -0.959 0.653 -1.231", "O 0.535 2.758 -0.252", "O -1.435 -0.719 1.114", "Si -2.663 -0.839 2.230", "O 1.336 -0.125 -2.680", "O -0.429 -2.836 -0.007", "O 1.995 -2.150 -0.992", "O 2.724 2.129 -1.815", "O 1.041 0.530 1.091", "H -1.536 2.892 1.536", "H -1.554 -0.101 -1.085", "H -0.026 3.365 -0.760", "H -3.880 -0.162 1.729", "H -2.245 -0.235 3.516", "H -2.950 -2.281 2.434", "H 1.909 0.641 -2.439", "H 1.802 -1.402 -1.618", "H 0.479 -2.610 -0.348", "H -1.052 -1.564 0.707", "H -0.298 -3.571 0.612", "H 0.779 -0.291 1.537", "H 1.989 2.403 -1.215", "H 3.462 1.916 -1.223", "H 2.520 -1.750 -0.282", "H 0.469 0.110 -2.283"], "the products' complex": ["O 1.985 0.329 2.264", "Ge 0.695 0.945 1.194", "O 0.559 2.686 1.438", "O -0.690 -0.013 1.722", "O 1.190 -2.028 -0.776", "Si -0.185 -2.889 -1.115", "O -1.229 3.743 -0.297", "O 2.422 -2.330 1.553", "O -2.688 0.081 -0.111", "O -1.156 1.503 -1.898", "O 1.066 0.666 -0.530", "H 2.797 0.862 2.228", "H -0.106 3.099 0.820", "H -1.434 -0.003 1.059", "H -1.063 -2.983 0.078", "H -0.878 -2.161 -2.200", "H 0.151 -4.263 -1.570", "H -2.110 3.805 0.103", "H 1.136 -0.310 -0.707", "H 3.369 -2.521 1.478", "H 2.367 -1.404 1.886", "H -2.940 -0.793 -0.445", "H -2.240 0.530 -0.866", "H -1.122 1.467 -2.865", "H -1.296 3.010 -0.955", "H 1.681 -2.212 0.079", "H -0.281 1.184 -1.568"]}, "run_times": ["search by a learned potential (OrbMol-v2) plus a model of solvation (27 atoms): 566 s on 32 vCPUs (Intel Xeon).", "convergence of saddles, with the descents to their ends, by B3LYP-D4 in C-PCM water, in PySCF, 8 runs (27 atoms): 511 to 906 s each on 8 vCPUs (AMD EPYC, Intel Xeon).", "relaxation of the lowest candidates by B3LYP-D4 in C-PCM water, in PySCF, 5 runs (27 atoms): 333 to 528 s each on 8 vCPUs (AMD EPYC, Intel Xeon).", "vibrations by B3LYP-D4 in C-PCM water, in PySCF, 9 runs (27 atoms): 833 to 1,216 s each on 16 vCPUs (AMD EPYC).", "def2-TZVPD single points in PySCF, in four functionals in SMD water, and in ωB97M-V also in C-PCM and a vacuum, 18 runs (3 to 27 atoms): 18 to 1,370 s each on 4 vCPUs (AMD EPYC, Intel Xeon).", "search by a learned potential (OrbMol-v2) plus a model of solvation, 2 runs (12 to 15 atoms): 72 to 538 s each on 16 vCPUs (AMD EPYC).", "relaxation of the lowest candidates by B3LYP-D4 in C-PCM water, in PySCF, 5 runs (3 to 15 atoms): 17 to 307 s each on 4 vCPUs (AMD EPYC, Intel Xeon).", "vibrations by B3LYP-D4 in C-PCM water, in PySCF, 5 runs (3 to 15 atoms): 7 to 275 s each on 4 vCPUs (AMD EPYC).", "search by a learned potential (OrbMol-v2) plus a model of solvation, 3 runs (3 to 9 atoms): 10 to 198 s each on 4 vCPUs (AMD EPYC, Intel Xeon)."]}